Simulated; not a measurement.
{"formula": "Cs2CdSn3Se8", "space_group": "P2_12_12_1", "property": "the band gap in LAK, TASK, mTASK or HLE17, semilocal stand-ins for a hybrid", "method": {"name": "a meta-GGA made for gaps, starting from the crystal as relaxed in r²SCAN+rVV10", "program": "VASP 6.6.1", "settings": {"functional": "TASK"}, "run_in": "TASK", "in_general": "Each meta-GGA is self-consistent on the ground state's structure and magnetic order, without spin–orbit coupling. Against measured gaps, our mean signed errors for s–p semiconductors and for insulators over 4.5 eV were: TASK +0.1 and −0.5 eV, mTASK +0.4 and +0.5, LAK −0.2 and −2.4, HLE17 −0.3 and −1.7, and r²SCAN −0.6 and −2.5. All were low for oxides with empty d shells, and TASK averaged −0.7 in oxides and fluorides. VASP gives the levels, and our own scripts find the band edges. Any check in GPAW calls Libxc through a wrapper of our own for LAK and HLE17, and makes some of its PAW files afresh."}, "structure": {"cell": {"a": 7.962, "b": 12.67, "c": 18.559}, "sites": [["Cs", "4a", 0.2442, 0.1844, 0.1565], ["Cs", "4a", 0.249, 0.8787, 0.0499], ["Cd", "4a", 0.0169, 0.9978, 0.3461], ["Sn", "4a", 0.0077, 0.479, 0.6535], ["Sn", "4a", 0.2341, 0.4258, 0.9847], ["Sn", "4a", 0.2393, 0.4433, 0.3231], ["Se", "4a", 0.0088, 0.1163, 0.9499], ["Se", "4a", 0.0151, 0.107, 0.7376], ["Se", "4a", 0.0253, 0.8751, 0.2298], ["Se", "4a", 0.0337, 0.8682, 0.4587], ["Se", "4a", 0.2358, 0.6323, 0.1588], ["Se", "4a", 0.2352, 0.6239, 0.9542], ["Se", "4a", 0.2411, 0.8596, 0.8506], ["Se", "4a", 0.2411, 0.6418, 0.3546]], "relaxed_in": "r²SCAN+rVV10", "starting_structure": "a measured one from the Crystallography Open Database"}, "values": {"band_gap_in_TASK_in_eV": 2.14, "excess_of_the_least_direct_gap_over_the_band_gap_in_TASK_in_eV": 0}, "notes_on_the_results": {"notes": ["Band gap in TASK, by VASP, on the structure that r²SCAN+rVV10 gave: 2.14 eV, direct, at Γ.", "Band gap in r²SCAN+rVV10 itself, by our DFT code in the ground state: 1.53 eV, direct, at Γ."]}, "run_times": {"this_calculation": ["VASP, TASK ground state and band-edge search (56 atoms, 6 k-points): 57 min on 60 vCPUs (Intel Xeon)."]}}